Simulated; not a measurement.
{"formula": "Tl2RhNp3O12", "space_group": "P1", "property": "magnetic ground state among collinear orders", "method": {"name": "r²SCAN+U (U = 1 eV on Np)", "program": "dft", "known_error": "Our tests don't give its error for the magnetic order of a compound of Np or Pu, and it can choose the wrong order, or give one to a crystal that really has none."}, "notes": ["The moments are spins alone, and a site's is that within a sphere whose radius is about 0.4 of its atom's shortest bond. That holds only a third to three quarters of a 4d or 5d ion's spin.", "A label such as Np1 counts that element's sites, in the structure's order.", "The values with spin–orbit coupling rest on a further run, with no atom moved and the spins started along c. All the others leave it out. A small change in an actinide's spin doesn't show that the coupling matters little.", "The moments on neptunium are the spins alone, without the orbital moment, which opposes the spin and is usually as large or larger. The real moments on neptunium, and their order, may be quite different, or they may vanish.", "The magnetic orders were compared without spin–orbit coupling, which is strong on Rh, and can change which is lowest."], "caution": "Some of these results are doubtful; see the notes after them.", "structure": {"cell": {"a": 7.493, "b": 7.495, "c": 7.503, "alpha": 63.16, "beta": 63.31, "gamma": 63.52}, "sites": [["Tl", "1a", 0, 0, 0], ["Tl", "1a", 0.3302, 0.3325, 0.193], ["Rh", "1a", 0.5309, 0.787, 0.6067], ["Np", "1a", 0.0314, 0.7862, 0.6045], ["Np", "1a", 0.5341, 0.2872, 0.6067], ["Np", "1a", 0.5341, 0.7838, 0.1063], ["O", "1a", 0.1927, 0.8478, 0.3017], ["O", "1a", 0.2283, 0.852, 0.6602], ["O", "1a", 0.2402, 0.4435, 0.664], ["O", "1a", 0.4543, 0.7435, 0.9125], ["O", "1a", 0.4743, 0.0915, 0.9456], ["O", "1a", 0.48, 0.0843, 0.5342], ["O", "1a", 0.5769, 0.4935, 0.6828], ["O", "1a", 0.5817, 0.4803, 0.269], ["O", "1a", 0.5968, 0.8375, 0.3016], ["O", "1a", 0.8275, 0.1291, 0.5494], ["O", "1a", 0.8312, 0.7313, 0.5491], ["O", "1a", 0.8721, 0.7344, 0.9045]], "relaxed_in": "r²SCAN+U (U = 1 eV on Np)", "starting_structure": "a calculated one from the Alexandria database"}, "values": {"magnetic_order": "ferrimagnetic", "kind_of_order_is_decided_in_this_method": false, "net_moment_μB_per_formula_unit": 0.0, "site_moments_μB": {"Rh": 0.49, "Np1": 1.02, "Np3": -1.01, "Np2": -0.99, "O6": 0.17, "O7": 0.22, "O11": -0.03, "O2": -0.03, "O4": 0.05, "O9": 0.05, "O1": -0.03, "O12": -0.04, "O8": 0.07, "O5": 0.07, "O3": 0.06, "O10": 0.06}, "with_spin_orbit": {"sizes_of_spin_moments_μB": {"Rh": 0.48, "Np": 0.93, "O": {"from": 0.02, "to": 0.21}}}, "without_it_on_the_same_k_points": {"sizes_of_spin_moments_μB": {"Rh": 0.49, "Np": 1.01, "O": {"from": 0.03, "to": 0.21}}}, "list_of_orders_from_another_structure_or_filling": [{"order": "the ground state's order (spins opposed in 2/3 of the Np–Rh pairs at 3.73 Å, 2/3 of the Np–Np pairs at 3.91 Å and 2/3 at 6.35 Å)", "energy_meV_per_magnetic_atom": -8.3}, {"order": "spins opposed in 1/3 of the Np–Rh pairs at 3.73 Å, 2/3 of the Np–Np pairs at 3.91 Å and 2/3 at 6.35 Å", "energy_meV_per_magnetic_atom": -6.2}, {"order": "spins opposed in 1/3 of the Np–Rh pairs at 3.73 Å, 2/3 of the Np–Np pairs at 3.91 Å and 1/3 at 6.35 Å", "energy_meV_per_magnetic_atom": -4.2}, {"order": "Np opposed to Rh (spins opposed in all of the Np–Rh pairs at 3.73 Å, none of the Np–Np pairs at 3.91 Å and none at 6.35 Å)", "energy_meV_per_magnetic_atom": -0.8}, {"order": "parallel spins", "energy_meV_per_magnetic_atom": 0}]}, "ground_state": {"method": "r²SCAN+U", "program": "dft", "energy_above_hull_meV_per_atom": 96}, "notes_on_the_results": {"notes": ["By their coarse meshes of k-points, the list's energies can be several meV off.", "The runs in the list of orders had another structure, spin state or filling of the orbitals than the ground state, so their energies don't measure the coupling of its spins.", "The crystal's relaxation began in space group R-3m with 18 atoms in the primitive cell, and didn't keep that symmetry.", "Spins are opposed in all of the Np2–Rh pairs at 3.74 Å and in none of the Np1–Rh pairs at 3.75 Å. The pairs that O bridges at over 140° are Np–O–Rh at 3.75 Å (140 to 144°), 2/3 opposed.", "This is the lowest state found from 15 collinear starts. The list's distances and energies, per Rh or Np atom, are from rougher runs with fewer k-points, on one structure from earlier in the search, far from the final one. With the two compared states relaxed and with the full k-points, this state lies 43 meV per Rh or Np atom below parallel spins. The list leaves out further states, from +4.7 up.", "This order ends lower than in the list, after a relaxation that shifts atoms by up to 0.97 Å.", "This order drops a symmetry axis through the Rh ions, whose partly filled d level can then take a filling of its orbitals that parallel spins may have missed. So its difference from parallel spins may not be a coupling of the spins, and the order is in doubt.", "Parallel spins gain 42 meV per Rh or Np atom by a distortion that changes the crystal's symmetry, to which an opposed order led, and the comparison allows for that. Much of that gain may come from another filling of the f orbitals, and not from the atoms' moves.", "The electrons with a U may settle in several states, and this is the lowest that a search found in this cell.", "The crystal has moments on Rh, which has no U, and in our tests on such compounds so narrow a gap in r²SCAN+U was typically a seventh of HSE06's."]}}